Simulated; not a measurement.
{"formula": "RbCa2IO6", "space_group": "Pnnm", "property": "electric field gradients and quadrupole couplings", "method": {"name": "r²SCAN", "program": "dft", "known_error": "In our tests on 74 crystals, 83 quadrupole couplings of various elements lay typically 10% from the measured ones, and within 25% four times in five, though small ones can be far off."}, "notes": ["The gradients are for atoms at rest. Vzz is the tensor's principal value of largest size. A coupling is the size of eQVzz/h, for the isotope's tabulated quadrupole moment Q (Stone, IAEA, INDC(NDS)-0833, 2021). A site's number counts its element's sites in the structure's order.", "Spin–orbit coupling is left out, which can move the gradients at and beside I. In our tests it moved some heavy elements' by next to nothing, and Bi's in Bi₂Se₃ by over half.", "The remaining notes are on the crystal's structure and ground state.", "The gap in r²SCAN is typically 20 to 30% too narrow, by our tests."], "structure": {"cell": {"a": 5.677, "b": 6.231, "c": 8.474}, "sites": [["Rb", "2a", 0, 0, 0], ["Ca", "4f", 0, 0.5, 0.2167], ["I", "2b", 0, 0, 0.5], ["O", "4g", 0.212, 0.3581, 0], ["O", "8h", 0.1254, 0.1836, 0.3417]], "relaxed_in": "r²SCAN", "starting_structure": "a guess, made by putting other elements into another crystal's structure, and relaxing or resizing it with learned potentials"}, "values": {"sites": {"Rb": {"Vzz_1e21_V_per_m2": -12.1, "asymmetry": 0.32, "isotope": "87Rb", "quadrupole_coupling_size_MHz": 39.1, "highest_NQR_line_MHz": 19.9}, "Ca": {"Vzz_1e21_V_per_m2": -2.41, "asymmetry": 0.23, "isotope": "43Ca", "quadrupole_coupling_size_MHz": 2.38, "highest_NQR_line_MHz": 0.507}, "I": {"Vzz_1e21_V_per_m2": -2.02, "asymmetry": 0.23, "Vzz_axis": "at 14° to its shortest bond (to O)", "isotope": "127I", "quadrupole_coupling_size_MHz": 33.5, "highest_NQR_line_MHz": 9.95}, "O1": {"Vzz_1e21_V_per_m2": 13.6, "asymmetry": 0.07, "isotope": "17O", "quadrupole_coupling_size_MHz": 8.41, "highest_NQR_line_MHz": 2.52}, "O2": {"Vzz_1e21_V_per_m2": 13.9, "asymmetry": 0.1, "isotope": "17O", "quadrupole_coupling_size_MHz": 8.6, "highest_NQR_line_MHz": 2.57}}}, "ground_state": {"method": "r²SCAN", "program": "dft", "energy_above_hull_meV_per_atom": 0, "magnetic_order": "none"}, "notes_on_the_results": {"notes": ["By Löwdin's projections, I's p orbital along the axis of Vzz holds 0.81 electrons, and the two across it 0.83 each on average. These counts move charge from anions to cations, so they compare only between sites with like neighbours, and to about 0.03 electron. In our tests an imbalance of under 0.2 electron followed the gradient poorly."]}, "run_times": {"this_property": ["r²SCAN single point with electric field gradients (20 atoms, 144 k-points): 16 s on 4 vCPUs (Intel Xeon).", "r²SCAN single point (20 atoms, 144 k-points): 31 s on 4 vCPUs (Intel Xeon).", "Together these used 3.1 vCPU-minutes."]}}